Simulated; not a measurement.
{"material": "amorphous Ge₁₅S₆₈Te₁₇", "family": "selector and phase-change alloys", "design": {"base": "S", "second": "Te", "second_percent": 17, "third": "Ge", "third_percent": 15, "fourth": null, "fourth_percent": 0}, "nominal_atomic_percent": {"Ge": 15.0, "S": 68.0, "Te": 17.0}, "method": "One cell of this glass, which learned potentials quenched from the melt and DFT then relaxed. One cell's values scatter about the glass's. The melts were cooled under a load, which was chosen to bring six trial glasses near their measured densities. So fast a quench leaves more disorder than a real glass has, and the composition may really crystallise or unmix. VASP then calculated the cells in r²SCAN+rVV10 at one k-point, without spin. A cell counts as relaxed if no force is over 0.15 eV/Å. A learned potential proposes how the ions follow a strain or a field, and directions in which it slides are pinned. That can leave one cell's modulus a fifth too high. The moduli are Voigt's averages, an upper bound. Neighbours are counted within 0.4 Å of the sum of their covalent radii but not across four-membered rings, and their means are over the atoms. The mean bond length averages each kind of bond's median. The formation energy is from the elements' crystals and molecules, whose runs had their own cutoff and k-meshes, with no correction. The electrons' responses are plain r²SCAN's. The spectrum is of independent electrons on a finer mesh, with the empty bands raised by HSE06's shift. Tauc's line is fitted where α is 100,000 to 400,000 per cm. The index is at 1550 nm, from that spectrum alone. The index leaves out the defects' absorption, below the Tauc gap or under 0.25 eV in r²SCAN. A nearly gapless cell's index can be a fifth from the others'.", "check_against_measurements": {"summary": "Against measurements on chalcogenide films and glasses, this method's mean error, and its root-mean-square error in a change, were: density 3% low and 4% (32 cases, and 1 with no value); Young's modulus 14% low and 20% (32 cases); index 7% high and 11% (18 cases); dielectric constant κ 4% high and 24% (8 cases, and 2 with no value); Tauc gap 22% low and 29% (27 cases). Over amorphous materials of all sorts, they were 1% high and 2% for 50 bond lengths, and 1% high and 13% for 53 coordination numbers. Between like materials the Tauc gap did no better than predicting no change. There were too few cases to judge dielectric constant κ. No formation energy or thermal conductivity was compared.", "properties": {"density": {"bar": "met", "least_change_taken_as_resolved": "10%"}, "Young's modulus": {"bar": "missed, with an error in a change of 20%, against a bar of 13% and 44% for predicting no change", "least_change_taken_as_resolved": "22%"}, "refractive index": {"bar": "missed, with an error in a change of 11%, against a bar of 3.5% and 22% for predicting no change", "least_change_taken_as_resolved": "13%"}, "mean bond length": {"bar": "missed, with an error in a change of 2.7% among films, against a bar of 2% and 22% for predicting no change", "least_change_taken_as_resolved": "4%"}, "mean coordination number": {"bar": "missed, with an error in a change of 13% (15% among films), against a bar of 10% and 69% for predicting no change", "least_change_taken_as_resolved": "17%"}}, "failed": {"Tauc gap, between like materials": "an error in a change of 29%, against a bar of 9% and 24% for predicting no change"}}, "atoms_in_the_cell": {"Ge": 15, "S": 68, "Te": 17}, "density_g_per_cm3": 3.137, "youngs_modulus_gpa": 15.508, "mean_coordination": 2.3, "mean_bond_length_angstrom": 2.266, "formation_energy_ev_per_atom": -0.061, "refractive_index": 2.471, "tauc_gap_ev": 1.51, "bulk_modulus_gpa": 10.824, "shear_modulus_gpa": 6.148, "hse06_gap_between_levels_at_gamma_ev": 1.277, "failures": ["It gave no response to a field. Its ε∞ was very uneven or far too large, as a level in the gap can make it, and is left out."], "structure_from_the_learned_potential": {"cubic_cell_side_angstrom": 14.307, "positions_angstrom": {"Ge": [[1.942, 4.97, 0.384], [7.874, 11.883, 13.178], [7.282, 2.065, 6.26], [14.301, 6.528, 12.53], [14.243, 13.284, 8.079], [0.689, 13.755, 10.887], [3.824, 8.993, 8.458], [4.128, 13.914, 10.269], [7.558, 13.921, 4.03], [2.186, 6.329, 9.895], [2.933, 11.68, 7.769], [7.748, 8.517, 2.304], [8.007, 10.301, 4.688], [7.761, 5.189, 0.754], [13.237, 5.883, 5.206]], "S": [[2.668, 13.18, 11.771], [12.555, 1.674, 7.335], [8.223, 9.006, 0.149], [10.365, 9.602, 8.709], [12.126, 8.711, 9.042], [4.097, 10.193, 6.584], [13.497, 9.625, 7.729], [1.123, 12.163, 6.556], [8.999, 12.287, 4.514], [9.39, 13.64, 9.584], [5.514, 6.471, 9.774], [12.414, 4.454, 3.707], [3.741, 8.009, 14.109], [2.623, 10.478, 9.604], [3.679, 2.97, 5.097], [13.883, 12.08, 9.915], [3.802, 6.687, 4.978], [0.685, 4.794, 6.147], [12.384, 13.955, 7.013], [1.209, 4.659, 12.603], [6.622, 3.284, 1.235], [6.093, 0.317, 5.55], [6.852, 6.483, 2.347], [3.412, 10.957, 1.118], [9.073, 1.278, 3.819], [6.851, 2.505, 8.38], [10.499, 4.545, 6.472], [3.396, 8.996, 1.667], [1.349, 4.276, 9.319], [13.973, 7.846, 4.433], [12.159, 2.054, 9.299], [2.48, 3.069, 1.316], [5.642, 8.507, 9.716], [0.431, 10.776, 13.289], [11.621, 6.229, 6.742], [3.934, 6.116, 0.452], [10.306, 12.339, 10.849], [13.697, 0.211, 12.442], [6.648, 13.638, 12.505], [0.225, 6.02, 1.381], [6.345, 5.246, 6.551], [14.146, 4.742, 8.084], [6.591, 10.188, 13.878], [7.275, 5.736, 12.918], [0.66, 7.711, 10.772], [9.392, 8.753, 3.828], [8.926, 10.926, 11.45], [7.155, 3.813, 12.197], [4.115, 1.856, 10.581], [6.3, 9.909, 3.302], [4.099, 13.545, 8.068], [9.012, 1.008, 10.777], [0.304, 7.665, 0.132], [9.313, 12.563, 0.447], [12.147, 5.876, 12.446], [11.167, 7.578, 12.998], [5.781, 6.899, 5.566], [6.996, 3.932, 4.995], [6.37, 13.286, 2.234], [10.7, 1.441, 13.662], [9.394, 1.461, 5.895], [0.977, 0.698, 9.037], [4.055, 5.997, 11.138], [13.767, 0.918, 1.462], [7.502, 9.903, 6.852], [9.89, 4.82, 1.049], [6.057, 12.877, 10.647], [2.696, 7.172, 7.921]], "Te": [[9.842, 2.789, 9.401], [5.311, 2.95, 13.528], [3.606, 4.803, 3.452], [12.436, 11.443, 13.707], [12.591, 9.479, 5.526], [4.456, 0.411, 1.937], [1.66, 1.721, 4.888], [10.009, 4.732, 4.001], [1.069, 1.271, 14.048], [2.711, 13.65, 3.795], [4.416, 2.882, 8.44], [10.978, 7.514, 1.126], [8.735, 0.624, 0.517], [12.035, 2.581, 0.994], [8.916, 8.065, 7.366], [1.15, 11.814, 1.082], [11.865, 10.182, 1.71]]}}, "structure_relaxed_by_dft": {"cubic_cell_side_angstrom": 14.226, "positions_angstrom": {"Ge": [[1.834, 4.799, 0.34], [7.789, 11.714, 13.033], [7.214, 2.001, 6.319], [0.009, 6.464, 12.349], [14.103, 13.449, 8.247], [0.783, 13.779, 11.08], [3.744, 9.038, 8.42], [4.12, 13.86, 10.238], [7.555, 13.746, 4.118], [2.261, 6.276, 9.788], [2.756, 11.703, 7.748], [7.81, 8.359, 2.293], [8.028, 10.129, 4.703], [7.9, 5.138, 0.598], [13.175, 5.895, 5.048]], "S": [[2.757, 13.049, 11.823], [12.597, 2.02, 7.587], [8.209, 8.836, 0.111], [10.255, 8.891, 9.185], [12.197, 8.442, 8.801], [3.978, 10.271, 6.547], [13.134, 9.867, 7.653], [0.939, 12.339, 6.616], [9.038, 12.112, 4.432], [9.235, 13.703, 9.492], [5.566, 6.606, 9.752], [12.463, 4.334, 3.611], [3.816, 7.707, 13.792], [2.412, 10.445, 9.542], [3.495, 3.036, 5.122], [13.745, 12.215, 10.09], [3.828, 6.669, 4.796], [0.688, 4.795, 6.072], [12.27, 0.032, 7.227], [1.182, 4.548, 12.44], [6.955, 3.111, 1.004], [6.14, 0.116, 5.745], [6.993, 6.272, 2.31], [3.437, 10.77, 0.657], [8.995, 1.25, 3.891], [6.806, 2.587, 8.422], [10.324, 4.648, 6.196], [3.619, 8.897, 1.346], [1.249, 4.315, 9.234], [14.068, 7.883, 4.463], [12.149, 2.395, 9.551], [2.036, 2.881, 1.403], [5.493, 8.646, 9.795], [0.162, 10.748, 12.967], [11.478, 6.32, 6.461], [3.888, 5.863, 0.386], [10.158, 12.319, 10.652], [13.929, 0.488, 12.764], [6.596, 13.511, 12.403], [0.185, 5.984, 1.294], [6.251, 5.164, 6.494], [14.04, 4.995, 7.975], [6.556, 9.974, 13.733], [7.202, 5.806, 12.782], [0.791, 7.707, 10.671], [9.381, 8.537, 3.91], [8.774, 10.879, 11.195], [7.229, 3.943, 11.916], [4.08, 1.877, 10.585], [6.335, 9.77, 3.264], [3.902, 13.585, 8.048], [8.897, 1.097, 10.766], [0.304, 7.608, 0.027], [9.228, 12.307, 0.413], [12.042, 5.937, 12.165], [11.136, 7.621, 12.835], [5.811, 6.802, 5.409], [6.797, 3.762, 4.97], [6.255, 13.307, 2.319], [10.668, 1.282, 13.576], [9.357, 1.505, 5.926], [0.979, 0.872, 9.279], [4.109, 5.944, 11.048], [13.414, 0.49, 1.869], [7.539, 9.874, 6.889], [10.06, 4.789, 0.707], [6.049, 12.812, 10.503], [2.778, 7.143, 7.809]], "Te": [[9.796, 2.943, 9.513], [5.591, 2.744, 13.227], [3.63, 4.759, 3.37], [12.084, 11.493, 13.639], [12.559, 9.547, 5.326], [4.674, 0.903, 2.193], [1.367, 2.022, 4.928], [10.062, 4.729, 3.738], [1.252, 0.29, 0.511], [2.473, 13.966, 3.424], [4.391, 2.954, 8.467], [10.93, 7.366, 1.059], [8.725, 0.485, 0.525], [12.065, 2.274, 1.046], [8.67, 7.899, 7.611], [1.0, 11.349, 0.883], [11.866, 10.065, 1.69]]}}, "run_times": ["melt and quench on a learned NEP in LAMMPS, and an anneal on PET-MAD-S 1.6, 6 runs (100 atoms): 1,044 to 1,214 s each on 4 vCPUs (AMD EPYC).", "r²SCAN+rVV10 relaxation in VASP, 6 runs (100 atoms): 752 to 1,993 s each on 16 vCPUs (AMD EPYC, Intel Xeon).", "r²SCAN response to a field in VASP, 3 runs (100 atoms): 1,267 to 2,350 s each on 16 vCPUs (AMD EPYC, Intel Xeon).", "r²SCAN+rVV10 force constants in VASP, 3 runs (100 atoms): 550 to 746 s each on 16 vCPUs (AMD EPYC).", "r²SCAN+rVV10 elastic constants in VASP, 5 runs (100 atoms): 1,075 to 2,177 s each on 16 vCPUs (AMD EPYC).", "HSE06 levels in VASP, 4 runs (100 atoms): 177 to 268 s each on 16 vCPUs (AMD EPYC, Intel Xeon).", "r²SCAN optical spectrum in VASP, 4 runs (100 atoms): 528 to 980 s each on 16 vCPUs (AMD EPYC).", "r²SCAN response to a field in VASP, with no result: 156 s on 16 vCPUs (AMD EPYC)."]}